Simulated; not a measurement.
{"formula": "ScPSe2S2", "space_group": "P-1", "property": "Bader charges", "method": {"name": "r²SCAN+rVV10, with Bader's analysis of the density", "program": "our DFT code", "known_error": "In our tests on over 100 crystals, our DFT code's and VASP's mean charges of an element differed by 0.01 e in the median, and by about 0.3 e at most, in perchlorates, where our DFT code's match a calculation with all the electrons."}, "notes": ["Sites are numbered by element in the order of the structure's list, and are given only where an element's atoms differ by 0.05 e or more.", "A Bader charge is not an oxidation state: in a salt it's usually smaller, and in an alloy it also counts how the atoms share the space.", "Our own script averages the atoms' charges, and gives any maximum of the density on a bond between two like atoms of a non-metal or metalloid to those atoms.", "The remaining notes are on the crystal's structure and ground state.", "The gap in r²SCAN+rVV10 is typically 20 to 30% too narrow, by our tests."], "values": {"mean_charges_e": {"Sc": 1.83, "P": 0.99, "Se": -0.53, "S": -0.88}, "charges_of_unlike_sites_e": {"Se1": -0.59, "Se2": -0.47}, "mean_basin_volumes_Å3": {"Sc": 10.8, "P": 12.4, "Se": 32.1, "S": 27.3}}, "structure": {"cell": {"a": 6.354, "b": 6.606, "c": 6.871, "alpha": 86.88, "beta": 89.64, "gamma": 80.6}, "sites": [["Sc", "2i", 0.2081, 0.19, 0.062], ["P", "2i", 0.3057, 0.769, 0.8077], ["Se", "2i", 0.1092, 0.5264, 0.7731], ["Se", "2i", 0.4174, 0.2622, 0.3793], ["S", "2i", 0.0745, 0.0243, 0.7521], ["S", "2i", 0.406, 0.7862, 0.09]], "relaxed_in": "r²SCAN+rVV10", "starting_structure": "a calculated one from the Open Quantum Materials Database"}, "ground_state": {"method": "r²SCAN+rVV10", "program": "our DFT code", "energy_above_hull_meV_per_atom": 5, "magnetic_order": "none"}, "run_times": {"this_property": ["Our DFT code, r²SCAN+rVV10 single point with Bader charges (12 atoms, 144 k-points): 15 s on 16 vCPUs (AMD EPYC)."]}}